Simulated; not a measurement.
{"formula": "CaAl2O4", "space_group": "P2_1/m", "property": "point defect", "of": {"defect": "Si on Al's site", "site": ["Al", "2e", 0.8442, 0.25, 0.8877]}, "method": {"name": "r²SCAN supercell at one k-point, searched from several starting structures in PBEsol, relaxed in VASP, given its energies by single points in our DFT code, corrected for its size, and set against HSE06's band edges", "program": "VASP 6.6.1 for the supercells' structures, with our DFT code for their energies, our DFT code for the band edges and the permittivity, and pydefect 0.10.1 for the correction", "known_error": "Twenty donors' levels were 0.15 eV from measured ones on average, but the seven deeper than 0.1 eV were 0.4 off and the worst 1.4; formation energies were 0.5 eV off for Schottky and Frenkel pairs, nearly all in halides, and a like calculation of neutral oxygen vacancies was 0.8 eV off. All those tests but the oxygen vacancies' had VASP's energies for the supercells, and not our DFT code's. The cells weren't relaxed again in our DFT code, which would usually change the energies only slightly."}, "notes": ["The remaining notes are on the crystal's structure and ground state.", "The gap in r²SCAN is typically 20 to 30% too narrow, by our tests."], "caution": "Some of these results are doubtful; see the notes after them.", "structure": {"cell": {"a": 5.559, "b": 3.762, "c": 7.052, "beta": 101.4}, "sites": [["Ca", "2e", 0.2312, 0.25, 0.4282], ["Al", "2e", 0.3464, 0.25, 0.8712], ["Al", "2e", 0.8442, 0.25, 0.8877], ["O", "2e", 0.0424, 0.25, 0.6969], ["O", "2e", 0.1433, 0.25, 0.0746], ["O", "2e", 0.5568, 0.25, 0.6934], ["O", "2e", 0.6421, 0.25, 0.0715]], "relaxed_in": "r²SCAN", "starting_structure": "a calculated one from the Materials Project"}, "values": {"host_band_gap_eV": 6.88, "stable_charges": [1, 0], "further_charges_may_be_stable": true, "transition_levels": [{"charges": "+1/0", "above_valence_band_eV": null, "below_conduction_band_eV": null}], "formation_energy_with_fermi_level_at_valence_band_top_eV": {"+1": -2.83, "0": null, "-1": 10.47}, "formation_energy_with_fermi_level_in_mid_gap_eV": 0.61, "growth_for_these_energies": {"favours_the_defect": "most", "chemical_potentials_from_elements_at_0_K_eV": {"Si": 0.0, "Al": -0.89}, "in_equilibrium_with": ["elemental Si", "solid Al₂O₃ from the Materials Project", "solid Ca₂Al₂SiO₇ from the Materials Project"]}, "unpaired_electrons": {"+1": 0, "0": 1}}, "ground_state": {"method": "r²SCAN", "program": "our DFT code", "energy_above_hull_meV_per_atom": 0, "magnetic_order": "none"}, "notes_on_the_results": {"notes": ["Charges from +1 to −1 were calculated, in a supercell of 112 atoms whose images lie 11.0 Å apart. There, at one mean-value k-point, away from Γ, VASP relaxed ten defect structures with PBEsol, and then, with r²SCAN, the best at each charge that the defect held. A relaxation stops, often at its first step in the second functional, once it is predicted to gain under 4 meV more in the first or 8 meV in the second, and that gain is counted. One that runs out of steps may have up to 50 meV left. The size correction (after Kumagai and Oba) uses a static permittivity of 8.9 to 10.4 by axis. Of two sites it is on the one that is lowest at a charge of +1, by 0.01 eV in PBEsol. Its other charges were started only there, and on another site its levels may differ.", "Aligned by the mean electrostatic potential, HSE06's valence-band top lies 0.81 eV below r²SCAN's, and its conduction-band bottom 0.36 eV above r²SCAN's, whose gap is 5.71 eV with the supercell's settings. Unless it is said below, a deep level stays put while those edges move, so its depth changes by that edge's shift.", "The formation energies and levels are from single points in our DFT code with r²SCAN, at the same k-point, on the structures that VASP relaxed: the perfect cell's and the defect's at charges of +1, 0 and −1, and also as the trapped electron distorts it. The elements' energies are our DFT code's too, as the chemical potentials are. The structures, the spins, the orbitals that decide which states count and the relaxation that follows a capture are VASP's. So are r²SCAN's own gap and band edges above.", "It isn't known whether the defect can turn negative.", "At a charge of +1, it has 6 O at 1.78 to 1.83 Å, where Al had 6 O at 1.88 to 1.91 Å. At a charge of 0 the defect has the localised electron. It is shared by two Ca, which close from 3.74 to 3.50 Å and hold 28% and 26% of its orbital.", "At a charge of −1 it or the atoms near it can rearrange, but the best such structure that was found misses being stable by 0.36 eV where it comes nearest: it has 4 O at 1.74 to 1.98 Å, where Al had 6 O at 1.88 to 1.91 Å.", "The following capture's numbers are only for information, and aren't settled, since the energy of one of its two charges isn't. At a charge of 0 the defect can capture a hole from the valence-band top, which frees 6.06 eV. The atoms then move, by 1.9 amu^½ Å in mass-weighted distance, and give 1.02 eV to phonons, so the emission peaks at 5.03 eV. Of that relaxation, 0.37 eV is the correction for the cell's size, mostly for the ions' polarisation beyond it. The motion and its forces are only those within the cell. By the forces that set off that motion, the phonons' mean energy is 65 meV, and so the Huang–Rhys factor is 16. That makes the band 0.61 eV wide at half its height in the cold, and 0.66 eV at 300 K. The two states' parabolas cross 6.2 eV up, which is the classical barrier to capture without light. Any error in HSE06's gap passes into these energies.", "At a charge of 0 the electron is loosely trapped. In our tests such ones came out up to 1.1 eV deeper than in HSE06, so that charge's energy and levels aren't settled.", "These numbers aren't settled, and are only for information. With the Fermi level at the valence-band top, the formation energy came out at 3.23 eV at a charge of 0. A localised carrier's energy is from an orbital of the distorted cell without it, and moves with its band edge from r²SCAN to HSE06. Counted from the valence-band top, the runs put the level (+1/0) at 6.05 eV.", "O₂ is taken as no richer than at 1000 K and 1 bar, and all else is at 0 K. With the Fermi level less than 2.83 eV above the valence-band top its energy is below zero, so it would form until it had pushed the Fermi level back.", "Only the nearest neighbours are listed, so longer bonds may be left out. HSE06 often makes so wide a gap too narrow, by a few tenths of an eV or, in the widest, by over 2 eV, so levels may lie further from one edge or both than is given, and one just inside the true gap may be missed. The edges' error also passes into the formation energies of charged states, and of those with a shallow or localised carrier."]}, "run_times": {"this_property": ["Our DFT code, r²SCAN single point, 6 runs: from 4 s (14 atoms, 60 k-points) to 79 s (112 atoms, 1 k-point, spin-polarised) on 4 vCPUs, summing to 4.7 min.", "Our DFT code, HSE06 single point with band energies (14 atoms, 36 k-points, bands at 4 k-points): 27 s on 16 vCPUs (AMD EPYC).", "Our DFT code, r²SCAN single point with band energies, 2 runs (14 atoms, 128 k-points): 10 s (bands at 4 k-points) and 12 s (bands at 18 k-points) on 4 vCPUs.", "Our DFT code, r²SCAN DFPT Γ-point phonons, permittivity and Born charges with their ground state (14 atoms, 60 k-points, further k-points of its own for the field's response): 17 s on 16 vCPUs (AMD EPYC).", "pydefect, finite-size charge corrections, 14 runs: 2 to 3 s each on 4 vCPUs, summing to 33 s.", "Its runs, timed or not, include those on the perfect crystal, and any on an element, but not those behind its hull of competing phases."]}}